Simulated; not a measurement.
{"formula": "Ba3ZnSb2O9", "space_group": "P6_3/mmc", "property": "quasiparticle band gap", "method": {"name": "G₀W₀ from r²SCAN, without phonons or spin–orbit coupling, but for the values that name the coupling", "program": "dft", "known_error": "In our tests on 25 oxides such as SnO₂, CaO and LaAlO₃, G₀W₀ from r²SCAN missed 12 measured band gaps by 0.4 eV on average, either way, and lay 0.3 above 13 edges of absorption."}, "notes": ["For the gap with spin–orbit coupling, each band edge is moved as the coupling moves it in r²SCAN.", "Excitons absorb light below this gap: by some tens of meV in a covalent semiconductor, by up to several tenths of an eV in an oxide, and by 1 to 4 eV where molecular ions or separate groups, such as NO₂⁻ or VO₄³⁻, hold them.", "The DFT code gives the quasiparticle levels, and our own scripts extrapolate them in plane waves and k-points and interpolate them onto a denser mesh of k-points."], "caution": "Some of these results are doubtful; see the notes after them.", "values": {"band_gap_eV": 4.67, "gap_type": "direct, or nearly so", "valence_top_at": "Γ", "conduction_bottom_at": "Γ", "least_direct_gap_eV": 4.67, "numerical_error_eV": 0.07, "quasiparticle_weight_at_valence_top": 0.77, "quasiparticle_weight_at_conduction_bottom": 0.83, "gap_between_the_same_states_in_r²SCAN_eV": 3.08, "gap_between_the_same_states_with_bare_exchange_eV": 12.6, "band_gap_with_spin_orbit_eV": 4.67, "least_direct_gap_with_spin_orbit_eV": 4.67}, "structure": {"cell": {"a": 5.865, "c": 14.493}, "sites": [["Ba", "2b", 0, 0, 0.25], ["Ba", "4f", "1/3", "2/3", 0.088], ["Zn", "2a", 0, 0, 0], ["Sb", "4f", "1/3", "2/3", 0.6516], ["O", "6h", 0.5185, 0.037, 0.25], ["O", "12k", 0.1693, 0.3386, 0.5841]], "relaxed_in": "r²SCAN", "starting_structure": "a measured one from the Crystallography Open Database"}, "ground_state": {"method": "r²SCAN", "program": "dft", "energy_above_hull_meV_per_atom": 0, "band_gap_eV": 3.08, "band_gap_with_spin_orbit_eV": 3.09, "magnetic_order": "none"}, "notes_on_the_results": {"notes": ["Other k-points, in another valley or along a flat band, lie so near an edge in energy that whether the gap is direct is too close to tell. Taken at face value, the valence band is 0.02 eV lower at M than at Γ.", "On 18 k-points, with the screening and the empty bands cut off at 100 eV, G₀W₀'s gap is an unconverged 4.42 eV. Extrapolating the mesh, from 9 and 18 points, changes that by −0.01 eV. Extrapolating the basis, by runs with harder PAW files and cutoffs of up to 260 eV on a coarser mesh, and by a remainder that is fitted to higher cutoffs in small cells, changes it by +0.26 eV. The numerical error is about ±0.07 eV, mostly from the basis.", "Spin–orbit coupling changes r²SCAN's gap by under 0.02 eV."]}, "run_times": {"this_property": ["G₀W₀@r²SCAN quasiparticle energies with their ground state, 3 runs (30 atoms): from 22 s (9 k-points, 1,106 bands, 100 eV screening cutoff) to 70 s (4 k-points, 2,224 bands, 165 eV screening cutoff) on 16 vCPUs (AMD EPYC), summing to 2.3 min.", "G₀W₀@r²SCAN quasiparticle energies with their ground state, 2 runs (30 atoms, 4 k-points): 31 s (1,106 bands, 100 eV screening cutoff) and 73 s (1,201 bands, 105 eV screening cutoff) on 4 vCPUs (AMD EPYC).", "G₀W₀@r²SCAN quasiparticle energies with their ground state (30 atoms, 4 k-points, 4,256 bands, 260 eV screening cutoff): 46 s on 60 vCPUs (AMD EPYC).", "r²SCAN single point with band energies (30 atoms, 32 k-points, bands at 4 k-points): 16 s on 4 vCPUs (AMD EPYC).", "r²SCAN+SOC single point with band energies (30 atoms, 32 k-points, with a search for the band edges over many further k-points): 24 s on 16 vCPUs (AMD EPYC).", "Together these used 98 vCPU-minutes."]}}